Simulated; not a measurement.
{"material": "MgAg on 6H-SiC(0001)", "family": "contacts to silicon carbide", "design": {"semiconductor": "6H-SiC", "face": "(0001)", "contact": "MgAg"}, "name": "MgAg on 6H-SiC(0001)", "semiconductor": "6H-SiC", "semiconductor_face": "(0001)", "contact": "MgAg", "contact_structure": "relaxed from COD 1509456", "contact_space_group": "Pm-3m", "spin": "none, so any magnetic order is left out", "terminating_element": null, "segregated_element": null, "method": "Periodic cells of alternating semiconductor and contact, each with two interfaces and its own orientation of the contact, which takes the strain. The learned potential PET-MAD chose each cell's endings and arrangement. Our DFT code then relaxed all but the semiconductor's middle in r²SCAN (PAW, 480 eV). A barrier joins r²SCAN's Fermi level to the bulk's HSE06 band edges through the electrostatic potential in that middle, with spin–orbit coupling in the valence edge. It is the named face's, and the interface energy is the mean of that face's and the opposite one's. The interface energy is against the bulk semiconductor and the strained contact, whose strain energy is the learned potential's, at the chemical potentials given, which are in the middle of any range that is left free, and against the pure element for any added atoms. That with no reservoir has each cell at the potentials that favour it least, of those that the two crystals allow. A relaxation has settled once its forces are under 0.12 eV/Å and the next step promises under 0.03 eV, or once they are under 0.35 eV/Å and two steps have gained under 0.03 eV.", "check_against_measurements": {"summary": "This method failed its comparison with measurements on such contacts. Against 8 published barriers of cleanly laid or reacted contacts on bare 6H-SiC, it was 0.39 eV off (root mean square), and 0.18 eV too high on average. Seven more, on oxygen-covered 3C-SiC, were 0.71 eV too low. Over all 15, the difference between two contacts was 0.51 eV off, which is worse than the 0.41 eV of predicting none, and had the right sign in only 12 of 23 pairs that differ by 0.2 eV or more. Most compounds, and interface energies, are unchecked. The calculated gaps are 0.11 to 0.14 eV under the measured ones in Hara's thesis (Kyoto University). So these values are this method's, and aren't known to be a real contact's.", "properties": {}}, "notes": ["on this polar face the barrier is rough, as the potential's slope in the semiconductor's middle is followed in a straight line to the face", "every interface is clean and at 0 K; the search lets the outer 3 to 4 Å of each crystal mix, which for a reactive metal can take up most or all of the contact, as that may be only 11 Å thick", "the search is short and can miss the lowest arrangement, and the barriers have no image lowering or band bending", "the k-mesh is shifted to leave out the zone's centre, so states at a band's very edge aren't sampled; a negative barrier means that the Fermi level lies in the band, and its size is rough", "VASP supplied the band edges' small steps from the k-mesh to the true extrema, and the spin–orbit shift", "the search could add or remove outer atoms, so the element that meets the contact needn't be the one that usually ends this face"], "electron_barrier_eV": 1.13, "hole_barrier_eV": 1.78, "hse06_band_gap_eV": 2.91, "interface_energy_J_per_m2": 1.96, "interface_energy_with_no_reservoir_J_per_m2": 2.15, "values_are": "means over the cells", "cells_without_a_result": 0, "barrier_standard_error_eV": 0.19, "barrier_standard_error_is": "from the 0.27 eV by which such a contact's cells usually scatter", "chemical_potentials_against_the_elements_eV": {"Si": -0.36, "C": -0.36, "Mg": -0.21, "Ag": -0.21}, "cells": [{"contact_face": "(111)", "contact_strains_percent": [0.6, 0.6], "area_angstrom2": 57.4, "formula": "C63Ag18Mg22Si63", "electron_barrier_eV": 1.06, "hole_barrier_eV": 1.85, "interface_energy_J_per_m2": 1.79, "rough_electron_barrier_at_the_opposite_face_eV": 0.77, "k_mesh": [4, 4, 1], "largest_force_eV_per_angstrom": 0.068, "relaxation_settled": true, "thickest_mixed_layer_angstrom": 0.0, "contact_atoms": 40, "contact_atoms_over_3.6_angstrom_from_the_semiconductors": 27, "structure_from_the_learned_potential": {"lattice_angstrom": [[-1.538, 7.993, 0.0], [-6.153, -5.329, 0.0], [-3.591, 0.942, 35.686]], "species": ["Ag", "Ag", "Ag", "Ag", "Ag", "Ag", "Mg", "Mg", "Mg", "Mg", "Mg", "Mg", "Mg", "C", "C", "C", "C", "C", "C", "C", "Si", "Si", "Si", "Si", "Si", "Si", "Si", "C", "C", "C", "C", "C", "C", "C", "Si", "Si", "Si", "Si", "Si", "Si", "Si", "C", "C", "C", "C", "C", "C", "C", "Si", "Si", "Si", "Si", "Si", "Si", "Si", "C", "C", "C", "C", "C", "C", "C", "Si", "Si", "Si", "Si", "Si", "Si", "Si", "C", "C", "C", "C", "C", "C", "C", "Si", "Si", "Si", "Si", "Si", "Si", "Si", "C", "C", "C", "C", "C", "C", "C", "Si", "Si", "Si", "Si", "Si", "Si", "Si", "C", "C", "C", "C", "C", "C", "C", "Si", "Si", "Si", "Si", "Si", "Si", "Si", "C", "C", "C", "C", "C", "C", "C", "Si", "Si", "Si", "Si", "Si", "Si", "Si", "C", "C", "C", "C", "C", "C", "C", "Si", "Si", "Si", "Si", "Si", "Si", "Si", "Ag", "Mg", "Mg", "Mg", "Ag", "Ag", "Mg", "Mg", "Mg", "Ag", "Ag", "Ag", "Mg", "Mg", "Mg", "Ag", "Ag", "Ag", "Mg", "Mg", "Mg", "Ag", "Ag", "Ag", "Mg", "Mg", "Mg"], "cartesian_positions_angstrom": [[-1.673, -0.268, -14.338], [-0.91, 4.19, -14.334], [-5.127, 4.039, -14.334], [-2.933, 2.256, -14.157], [-4.296, -1.221, -14.092], [-6.654, 1.657, -14.167], [-3.074, 5.325, -12.391], [-4.647, 2.643, -12.024], [-3.074, 0.04, -12.002], [-6.114, -0.018, -12.017], [-0.023, -0.006, -11.97], [-1.528, 2.687, -11.962], [-4.598, -2.686, -11.948], [-4.616, 0.888, -10.442], [-1.534, 0.887, -10.433], [-6.157, 3.555, -10.431], [-6.157, -1.783, -10.429], [-1.538, 6.214, -10.443], [-3.076, -1.777, -10.436], [-3.079, 3.552, -10.442], [-1.54, -0.912, -9.762], [-1.556, 4.452, -9.762], [-4.596, 4.447, -9.76], [-6.157, 1.774, -9.747], [-3.078, 1.779, -9.746], [-4.614, -0.891, -9.745], [-6.155, -3.555, -9.73], [-1.54, 4.441, -7.879], [-1.539, -0.89, -7.879], [-4.615, 4.44, -7.878], [-4.616, -0.888, -7.873], [-6.154, 1.776, -7.874], [-3.078, 1.775, -7.873], [-6.154, -3.554, -7.864], [-3.076, -0.002, -7.233], [-6.157, -0.002, -7.233], [-3.078, 5.328, -7.233], [-0.003, -0.004, -7.231], [-4.616, 2.666, -7.233], [-1.54, 2.667, -7.231], [-4.613, -2.666, -7.231], [-4.615, -2.665, -5.345], [-6.155, -0.001, -5.346], [-3.078, -0.0, -5.346], [-4.617, 2.664, -5.346], [-0.002, -0.001, -5.345], [-1.54, 2.665, -5.346], [-3.078, 5.329, -5.346], [-6.154, -3.553, -4.715], [-1.539, 4.441, -4.715], [-4.616, -0.889, -4.715], [-6.154, 1.776, -4.715], [-1.539, -0.889, -4.715], [-3.078, 1.776, -4.715], [-4.615, 4.44, -4.715], [-6.153, -3.553, -2.831], [-1.538, 4.441, -2.831], [-4.615, -0.888, -2.831], [-6.153, 1.776, -2.831], [-1.538, -0.888, -2.831], [-3.077, 1.776, -2.831], [-4.615, 4.441, -2.831], [-1.538, 0.888, -2.204], [-3.077, 3.553, -2.204], [-6.153, -1.776, -2.204], [-1.538, 6.217, -2.204], [-3.077, -1.776, -2.204], [-4.615, 0.888, -2.204], [-6.153, 3.553, -2.204], [-1.538, 0.888, -0.317], [-3.077, 3.553, -0.317], [-6.153, -1.776, -0.317], [-1.538, 6.217, -0.317], [-3.077, -1.776, -0.317], [-4.615, 0.888, -0.317], [-6.153, 3.553, -0.317], [-4.615, -2.664, 0.314], [-6.153, 0.0, 0.314], [-3.077, 0.0, 0.314], [-4.615, 2.664, 0.314], [0.0, 0.0, 0.314], [-1.538, 2.664, 0.314], [-3.077, 5.329, 0.314], [-4.615, -2.664, 2.206], [-6.153, 0.0, 2.206], [-3.077, 0.0, 2.206], [-4.615, 2.664, 2.206], [0.0, 0.0, 2.206], [-1.538, 2.664, 2.206], [-3.077, 5.329, 2.206], [-1.538, 0.888, 2.831], [-3.077, 3.553, 2.831], [-6.153, -1.776, 2.831], [-1.538, 6.217, 2.831], [-3.077, -1.776, 2.831], [-4.615, 0.888, 2.831], [-6.153, 3.553, 2.831], [-1.536, 0.885, 4.721], [-3.074, 3.558, 4.724], [-6.159, -1.776, 4.724], [-1.536, 6.213, 4.724], [-3.081, -1.775, 4.721], [-4.612, 0.893, 4.721], [-6.153, 3.553, 4.728], [-6.156, -3.552, 5.349], [-1.538, 4.441, 5.36], [-4.623, -0.884, 5.338], [-6.152, 1.773, 5.348], [-1.537, -0.897, 5.339], [-3.069, 1.782, 5.339], [-4.613, 4.444, 5.348], [-1.538, -0.902, 7.227], [-3.064, 1.785, 7.227], [-4.628, -0.88, 7.226], [-6.159, -3.548, 7.247], [-4.61, 4.445, 7.246], [-6.153, 1.771, 7.246], [-1.539, 4.441, 7.275], [-3.077, 0.001, 7.81], [-1.547, 7.99, 7.849], [-4.606, 2.661, 7.849], [-4.614, -2.652, 7.849], [-6.156, 0.0, 7.898], [-1.537, 2.668, 7.9], [-3.076, 5.328, 7.9], [-3.08, 0.001, 9.664], [-0.023, -0.003, 9.736], [-4.603, 2.649, 9.735], [-4.609, -2.641, 9.735], [-6.158, 0.005, 9.837], [-3.081, 5.325, 9.841], [-1.534, 2.667, 9.843], [-4.667, 4.397, 10.391], [-6.17, 1.84, 10.389], [-6.088, -3.573, 10.39], [-1.576, -0.848, 10.404], [-3.094, 1.728, 10.407], [-4.568, -0.873, 10.408], [-1.537, 4.444, 10.546], [-3.053, -0.008, 12.57], [-5.647, 0.749, 12.702], [-1.17, 1.938, 12.682], [-3.913, 5.368, 12.692], [-6.156, 3.575, 12.69], [-1.512, 4.467, 13.437], [-3.668, 2.63, 14.301], [-2.055, 7.253, 14.218], [-5.001, -1.804, 14.242], [-5.726, 0.854, 15.395], [-1.01, 1.892, 15.389], [-4.001, 5.325, 15.401], [-1.532, 4.451, 16.266], [-3.074, 0.038, 16.009], [-6.127, 3.575, 16.038], [-5.07, -1.765, 17.118], [-2.056, 7.183, 17.08], [-3.604, 2.664, 17.213], [-4.037, 5.365, 18.218], [-5.686, 0.906, 18.213], [-1.005, 1.774, 18.207], [-1.518, 4.351, 18.987], [-3.138, 0.052, 18.827], [-6.074, 3.615, 18.844], [-5.088, -1.762, 19.974], [-2.047, 7.148, 19.875], [-3.605, 2.669, 20.245]]}, "structure_relaxed_in_r2scan": {"lattice_angstrom": [[-1.538, 7.993, 0.0], [-6.153, -5.329, 0.0], [-3.511, 0.917, 35.683]], "species": ["Ag", "Ag", "Ag", "Ag", "Ag", "Ag", "Mg", "Mg", "Mg", "Mg", "Mg", "Mg", "Mg", "C", "C", "C", "C", "C", "C", "C", "Si", "Si", "Si", "Si", "Si", "Si", "Si", "C", "C", "C", "C", "C", "C", "C", "Si", "Si", "Si", "Si", "Si", "Si", "Si", "C", "C", "C", "C", "C", "C", "C", "Si", "Si", "Si", "Si", "Si", "Si", "Si", "C", "C", "C", "C", "C", "C", "C", "Si", "Si", "Si", "Si", "Si", "Si", "Si", "C", "C", "C", "C", "C", "C", "C", "Si", "Si", "Si", "Si", "Si", "Si", "Si", "C", "C", "C", "C", "C", "C", "C", "Si", "Si", "Si", "Si", "Si", "Si", "Si", "C", "C", "C", "C", "C", "C", "C", "Si", "Si", "Si", "Si", "Si", "Si", "Si", "C", "C", "C", "C", "C", "C", "C", "Si", "Si", "Si", "Si", "Si", "Si", "Si", "C", "C", "C", "C", "C", "C", "C", "Si", "Si", "Si", "Si", "Si", "Si", "Si", "Ag", "Mg", "Mg", "Mg", "Ag", "Ag", "Mg", "Mg", "Mg", "Ag", "Ag", "Ag", "Mg", "Mg", "Mg", "Ag", "Ag", "Ag", "Mg", "Mg", "Mg", "Ag", "Ag", "Ag", "Mg", "Mg", "Mg"], "cartesian_positions_angstrom": [[-1.807, -0.135, -14.42], [-0.8, 4.252, -14.474], [-5.227, 3.919, -14.401], [-2.879, 2.448, -14.219], [-4.221, -1.377, -14.142], [-6.897, 1.682, -14.233], [-3.06, 5.329, -12.651], [-4.622, 2.656, -12.036], [-3.075, 0.008, -12.013], [-6.112, -0.014, -12.075], [-0.026, -0.018, -11.953], [-1.526, 2.706, -11.972], [-4.569, -2.695, -11.932], [-4.609, 0.886, -10.443], [-1.526, 0.884, -10.422], [-6.149, 3.554, -10.414], [-6.153, -1.785, -10.422], [-1.524, 6.219, -10.422], [-3.078, -1.776, -10.411], [-3.069, 3.54, -10.419], [-1.535, -0.919, -9.767], [-1.552, 4.455, -9.773], [-4.583, 4.447, -9.764], [-6.149, 1.772, -9.75], [-3.068, 1.775, -9.749], [-4.612, -0.892, -9.748], [-6.149, -3.556, -9.734], [-1.538, 4.442, -7.877], [-1.536, -0.89, -7.874], [-4.611, 4.44, -7.872], [-4.619, -0.885, -7.867], [-6.146, 1.776, -7.868], [-3.077, 1.77, -7.868], [-6.152, -3.553, -7.861], [-3.074, -0.004, -7.235], [-6.156, -0.0, -7.234], [-3.074, 5.328, -7.236], [0.001, -0.004, -7.235], [-4.612, 2.666, -7.234], [-1.539, 2.668, -7.236], [-4.61, -2.665, -7.235], [-4.614, -2.664, -5.345], [-6.154, -0.001, -5.343], [-3.075, -0.001, -5.344], [-4.614, 2.664, -5.343], [0.001, -0.001, -5.345], [-1.539, 2.665, -5.345], [-3.076, 5.329, -5.344], [-6.153, -3.553, -4.718], [-1.539, 4.441, -4.716], [-4.614, -0.888, -4.717], [-6.153, 1.776, -4.716], [-1.537, -0.889, -4.716], [-3.076, 1.776, -4.717], [-4.614, 4.441, -4.716], [-6.153, -3.553, -2.831], [-1.538, 4.441, -2.831], [-4.615, -0.888, -2.831], [-6.153, 1.776, -2.831], [-1.538, -0.888, -2.831], [-3.077, 1.776, -2.831], [-4.615, 4.441, -2.831], [-1.538, 0.888, -2.204], [-3.077, 3.553, -2.204], [-6.153, -1.776, -2.204], [-1.538, 6.217, -2.204], [-3.077, -1.776, -2.204], [-4.615, 0.888, -2.204], [-6.153, 3.553, -2.204], [-1.538, 0.888, -0.317], [-3.077, 3.553, -0.317], [-6.153, -1.776, -0.317], [-1.538, 6.217, -0.317], [-3.077, -1.776, -0.317], [-4.615, 0.888, -0.317], [-6.153, 3.553, -0.317], [-4.615, -2.664, 0.314], [-6.153, 0.0, 0.314], [-3.077, 0.0, 0.314], [-4.615, 2.664, 0.314], [0.0, 0.0, 0.314], [-1.538, 2.664, 0.314], [-3.077, 5.329, 0.314], [-4.615, -2.664, 2.206], [-6.153, 0.0, 2.206], [-3.077, 0.0, 2.206], [-4.615, 2.664, 2.206], [0.0, 0.0, 2.206], [-1.538, 2.664, 2.206], [-3.077, 5.329, 2.206], [-1.538, 0.888, 2.831], [-3.077, 3.553, 2.831], [-6.153, -1.776, 2.831], [-1.538, 6.217, 2.831], [-3.077, -1.776, 2.831], [-4.615, 0.888, 2.831], [-6.153, 3.553, 2.831], [-1.536, 0.886, 4.717], [-3.075, 3.559, 4.72], [-6.159, -1.777, 4.72], [-1.535, 6.214, 4.72], [-3.081, -1.775, 4.718], [-4.614, 0.893, 4.717], [-6.154, 3.554, 4.727], [-6.157, -3.551, 5.352], [-1.538, 4.442, 5.36], [-4.624, -0.884, 5.339], [-6.153, 1.774, 5.352], [-1.537, -0.895, 5.339], [-3.07, 1.783, 5.339], [-4.613, 4.444, 5.351], [-1.537, -0.899, 7.222], [-3.066, 1.787, 7.22], [-4.627, -0.88, 7.221], [-6.158, -3.549, 7.248], [-4.612, 4.445, 7.247], [-6.153, 1.774, 7.248], [-1.539, 4.443, 7.267], [-3.077, 0.003, 7.809], [-1.549, 7.989, 7.86], [-4.604, 2.66, 7.858], [-4.615, -2.649, 7.857], [-6.156, 0.001, 7.901], [-1.539, 2.67, 7.901], [-3.076, 5.33, 7.9], [-3.076, 0.003, 9.66], [-0.023, -0.005, 9.752], [-4.595, 2.649, 9.747], [-4.609, -2.636, 9.746], [-6.154, 0.004, 9.839], [-3.079, 5.33, 9.839], [-1.535, 2.67, 9.839], [-4.663, 4.4, 10.394], [-6.164, 1.838, 10.398], [-6.093, -3.567, 10.393], [-1.582, -0.85, 10.406], [-3.084, 1.724, 10.413], [-4.561, -0.867, 10.408], [-1.538, 4.447, 10.544], [-3.069, -0.006, 12.578], [-5.664, 0.727, 12.666], [-1.172, 1.915, 12.65], [-3.898, 5.385, 12.647], [-6.141, 3.568, 12.637], [-1.521, 4.449, 13.402], [-3.667, 2.636, 14.192], [-2.03, 7.221, 14.156], [-5.031, -1.823, 14.152], [-5.693, 0.868, 15.367], [-1.03, 1.881, 15.354], [-4.054, 5.337, 15.354], [-1.534, 4.459, 16.151], [-3.056, 0.03, 15.874], [-6.152, 3.569, 15.909], [-5.029, -1.794, 17.067], [-2.052, 7.187, 17.097], [-3.635, 2.648, 17.152], [-4.03, 5.375, 18.211], [-5.713, 0.866, 18.218], [-0.987, 1.758, 18.217], [-1.556, 4.336, 18.873], [-3.119, 0.043, 18.698], [-6.042, 3.575, 18.721], [-5.1, -1.766, 19.952], [-2.03, 7.15, 20.028], [-3.578, 2.656, 20.178]]}}, {"contact_face": "(111)", "contact_strains_percent": [-1.2, -1.2], "area_angstrom2": 73.8, "formula": "C72Ag24Mg27Si77", "electron_barrier_eV": 1.2, "hole_barrier_eV": 1.71, "interface_energy_J_per_m2": 2.14, "rough_electron_barrier_at_the_opposite_face_eV": 2.27, "k_mesh": [4, 4, 1], "largest_force_eV_per_angstrom": 0.077, "relaxation_settled": true, "thickest_mixed_layer_angstrom": 0.0, "contact_atoms": 51, "contact_atoms_over_3.6_angstrom_from_the_semiconductors": 33, "structure_from_the_learned_potential": {"lattice_angstrom": [[9.23, 0.0, 0.0], [-4.615, 7.993, 0.0], [4.33, 0.182, 34.338]], "species": ["Ag", "Ag", "Ag", "Ag", "Mg", "Mg", "Mg", "Mg", "Ag", "Ag", "Ag", "Ag", "Mg", "Mg", "Mg", "Mg", "Si", "Si", "Si", "Si", "Si", "C", "C", "C", "C", "C", "C", "C", "C", "C", "Si", "Si", "Si", "Si", "Si", "Si", "Si", "Si", "Si", "C", "C", "C", "C", "C", "C", "C", "C", "C", "Si", "Si", "Si", "Si", "Si", "Si", "Si", "Si", "Si", "C", "C", "C", "C", "C", "C", "C", "C", "C", "Si", "Si", "Si", "Si", "Si", "Si", "Si", "Si", "Si", "C", "C", "C", "C", "C", "C", "C", "C", "C", "Si", "Si", "Si", "Si", "Si", "Si", "Si", "Si", "Si", "C", "C", "C", "C", "C", "C", "C", "C", "C", "Si", "Si", "Si", "Si", "Si", "Si", "Si", "Si", "Si", "C", "C", "C", "C", "C", "C", "C", "C", "C", "Si", "Si", "Si", "Si", "Si", "Si", "Si", "Si", "Si", "C", "C", "C", "C", "C", "C", "C", "C", "C", "Si", "Si", "Si", "Si", "Si", "Si", "Si", "Si", "Si", "C", "C", "C", "C", "C", "C", "C", "C", "C", "Si", "Si", "Si", "Si", "Si", "Si", "Si", "Si", "Si", "Mg", "Ag", "Mg", "Mg", "Ag", "Ag", "Ag", "Mg", "Mg", "Mg", "Mg", "Ag", "Ag", "Ag", "Ag", "Mg", "Mg", "Mg", "Mg", "Ag", "Ag", "Ag", "Ag", "Mg", "Mg", "Mg", "Mg", "Ag", "Ag", "Ag", "Ag", "Mg", "Mg", "Mg", "Mg"], "cartesian_positions_angstrom": [[7.178, 1.166, -13.535], [4.856, 5.252, -13.326], [2.473, 1.142, -13.339], [0.252, 5.14, -13.18], [0.214, 7.838, -12.833], [-2.111, 3.832, -12.754], [2.754, 3.722, -12.544], [-4.486, 7.898, -12.348], [0.384, 2.729, -11.65], [2.418, 6.275, -11.65], [5.123, 2.298, -11.641], [-2.106, 6.525, -11.614], [4.546, 4.662, -10.119], [2.813, 1.712, -10.113], [0.218, 7.028, -9.951], [-1.333, 4.305, -9.936], [1.56, 4.423, -9.902], [6.537, 1.561, -9.73], [-3.467, 7.318, -9.682], [3.224, 7.374, -9.624], [-0.17, 1.506, -9.619], [1.54, 4.438, -7.942], [4.623, 4.449, -7.917], [3.07, 1.763, -7.915], [6.182, 1.76, -7.876], [-3.114, 7.124, -7.845], [-0.002, 7.105, -7.832], [-1.538, 4.441, -7.825], [3.073, 7.108, -7.784], [-0.007, 1.776, -7.782], [4.593, 2.675, -7.354], [6.145, 5.302, -7.288], [3.093, 0.017, -7.289], [3.105, 5.295, -7.282], [-0.018, 5.34, -7.271], [1.58, 2.654, -7.28], [1.499, 7.98, -7.214], [-1.548, 2.704, -7.21], [9.222, 0.002, -7.14], [-0.003, 0.0, -5.287], [7.688, 2.662, -5.32], [6.149, 5.335, -5.354], [-1.546, 7.992, -5.354], [1.539, 2.671, -5.361], [0.009, 5.324, -5.346], [1.538, 7.997, -5.323], [4.62, 2.661, -5.387], [3.07, 5.323, -5.362], [3.066, 7.095, -4.714], [6.143, 1.782, -4.724], [4.617, 4.434, -4.747], [-3.066, 7.098, -4.718], [0.003, 1.789, -4.713], [-1.54, 4.448, -4.734], [-0.007, 7.102, -4.734], [3.083, 1.776, -4.747], [1.537, 4.441, -4.729], [3.077, 7.105, -2.831], [6.153, 1.776, -2.831], [4.615, 4.441, -2.831], [-3.077, 7.105, -2.831], [0.0, 1.776, -2.831], [-1.538, 4.441, -2.831], [0.0, 7.105, -2.831], [3.077, 1.776, -2.831], [1.538, 4.441, -2.831], [1.538, 6.217, -2.204], [4.615, 0.888, -2.204], [3.077, 3.553, -2.204], [4.615, 6.217, -2.204], [7.692, 0.888, -2.204], [6.153, 3.553, -2.204], [-1.538, 6.217, -2.204], [1.538, 0.888, -2.204], [0.0, 3.553, -2.204], [1.538, 6.217, -0.317], [4.615, 0.888, -0.317], [3.077, 3.553, -0.317], [4.615, 6.217, -0.317], [7.692, 0.888, -0.317], [6.153, 3.553, -0.317], [-1.538, 6.217, -0.317], [1.538, 0.888, -0.317], [0.0, 3.553, -0.317], [0.0, 0.0, 0.314], [7.692, 2.664, 0.314], [6.153, 5.329, 0.314], [-1.538, 7.993, 0.314], [1.538, 2.664, 0.314], [0.0, 5.329, 0.314], [1.538, 7.993, 0.314], [4.615, 2.664, 0.314], [3.077, 5.329, 0.314], [0.0, 0.0, 2.206], [7.692, 2.664, 2.206], [6.153, 5.329, 2.206], [-1.538, 7.993, 2.206], [1.538, 2.664, 2.206], [0.0, 5.329, 2.206], [1.538, 7.993, 2.206], [4.615, 2.664, 2.206], [3.077, 5.329, 2.206], [1.538, 6.217, 2.831], [4.615, 0.888, 2.831], [3.077, 3.553, 2.831], [4.615, 6.217, 2.831], [7.692, 0.888, 2.831], [6.153, 3.553, 2.831], [-1.538, 6.217, 2.831], [1.538, 0.888, 2.831], [0.0, 3.553, 2.831], [1.536, 6.215, 4.722], [4.613, 0.887, 4.726], [3.074, 3.555, 4.728], [4.614, 6.215, 4.719], [7.691, 0.89, 4.722], [6.154, 3.556, 4.726], [-1.536, 6.216, 4.718], [1.541, 0.89, 4.719], [0.002, 3.556, 4.722], [3.074, 7.102, 5.339], [6.15, 1.778, 5.346], [4.612, 4.44, 5.352], [-3.074, 7.104, 5.333], [0.002, 1.78, 5.338], [-1.534, 4.444, 5.349], [-0.0, 7.1, 5.349], [3.077, 1.78, 5.352], [1.536, 4.443, 5.357], [-3.073, 7.105, 7.214], [3.071, 7.104, 7.225], [6.15, 1.78, 7.241], [0.0, 1.784, 7.224], [-1.531, 4.448, 7.246], [-0.001, 7.098, 7.247], [3.078, 1.783, 7.252], [4.611, 4.439, 7.252], [1.533, 4.445, 7.263], [4.616, 7.995, 7.818], [-3.077, 5.334, 7.853], [1.538, 7.995, 7.856], [-1.538, 2.667, 7.854], [-1.542, 7.994, 7.854], [4.618, 2.665, 7.895], [3.075, 5.335, 7.88], [1.534, 2.665, 7.88], [0.0, 5.331, 7.906], [4.615, 7.994, 9.676], [-3.081, 5.335, 9.738], [-1.547, 7.994, 9.739], [-1.541, 2.669, 9.738], [1.534, 7.995, 9.743], [4.624, 2.66, 9.825], [3.075, 5.34, 9.787], [1.529, 2.66, 9.788], [-0.001, 5.331, 9.858], [-0.035, 1.743, 10.389], [3.089, 7.153, 10.391], [-3.099, 7.116, 10.377], [-1.596, 4.417, 10.418], [-0.009, 7.17, 10.422], [6.185, 1.761, 10.441], [3.082, 1.764, 10.434], [4.627, 4.444, 10.434], [1.581, 4.417, 10.47], [-0.091, 5.38, 12.506], [7.746, 0.853, 12.562], [1.659, 0.917, 12.602], [4.644, 6.074, 12.613], [4.648, 0.106, 12.914], [6.869, 3.875, 12.894], [2.195, 4.058, 13.06], [4.527, 2.734, 13.92], [2.18, 6.712, 14.194], [-0.097, 2.742, 14.196], [-2.2, 6.601, 14.313], [6.739, 1.422, 15.102], [2.36, 1.385, 15.138], [4.575, 5.286, 15.172], [0.014, 5.324, 15.325], [4.584, 0.007, 16.137], [2.292, 3.997, 16.012], [9.188, 0.036, 15.774], [6.892, 4.011, 16.057], [2.318, 6.656, 17.024], [4.582, 2.704, 16.936], [-2.379, 6.664, 17.071], [-0.026, 2.67, 17.025], [2.313, 1.337, 17.967], [-0.036, 5.377, 18.094], [6.846, 1.335, 17.986], [4.587, 5.32, 18.054], [4.556, 0.032, 19.094], [2.265, 3.995, 18.803], [9.192, 0.03, 18.663], [6.911, 3.982, 18.901], [-0.044, 2.661, 19.853], [-2.396, 6.639, 19.9], [4.592, 2.728, 19.878], [2.306, 6.668, 19.872]]}, "structure_relaxed_in_r2scan": {"lattice_angstrom": [[9.23, 0.0, 0.0], [-4.615, 7.993, 0.0], [4.282, 0.165, 34.296]], "species": ["Ag", "Ag", "Ag", "Ag", "Mg", "Mg", "Mg", "Mg", "Ag", "Ag", "Ag", "Ag", "Mg", "Mg", "Mg", "Mg", "Si", "Si", "Si", "Si", "Si", "C", "C", "C", "C", "C", "C", "C", "C", "C", "Si", "Si", "Si", "Si", "Si", "Si", "Si", "Si", "Si", "C", "C", "C", "C", "C", "C", "C", "C", "C", "Si", "Si", "Si", "Si", "Si", "Si", "Si", "Si", "Si", "C", "C", "C", "C", "C", "C", "C", "C", "C", "Si", "Si", "Si", "Si", "Si", "Si", "Si", "Si", "Si", "C", "C", "C", "C", "C", "C", "C", "C", "C", "Si", "Si", "Si", "Si", "Si", "Si", "Si", "Si", "Si", "C", "C", "C", "C", "C", "C", "C", "C", "C", "Si", "Si", "Si", "Si", "Si", "Si", "Si", "Si", "Si", "C", "C", "C", "C", "C", "C", "C", "C", "C", "Si", "Si", "Si", "Si", "Si", "Si", "Si", "Si", "Si", "C", "C", "C", "C", "C", "C", "C", "C", "C", "Si", "Si", "Si", "Si", "Si", "Si", "Si", "Si", "Si", "C", "C", "C", "C", "C", "C", "C", "C", "C", "Si", "Si", "Si", "Si", "Si", "Si", "Si", "Si", "Si", "Mg", "Ag", "Mg", "Mg", "Ag", "Ag", "Ag", "Mg", "Mg", "Mg", "Mg", "Ag", "Ag", "Ag", "Ag", "Mg", "Mg", "Mg", "Mg", "Ag", "Ag", "Ag", "Ag", "Mg", "Mg", "Mg", "Mg", "Ag", "Ag", "Ag", "Ag", "Mg", "Mg", "Mg", "Mg"], "cartesian_positions_angstrom": [[7.203, 1.174, -13.562], [4.867, 5.276, -13.296], [2.474, 1.136, -13.311], [0.223, 5.172, -13.072], [0.235, 7.86, -12.833], [-2.112, 3.829, -12.761], [2.762, 3.725, -12.55], [-4.494, 7.916, -12.342], [0.395, 2.747, -11.605], [2.414, 6.256, -11.602], [5.145, 2.3, -11.643], [-2.111, 6.528, -11.62], [4.567, 4.663, -10.096], [2.839, 1.704, -10.085], [0.21, 7.033, -9.945], [-1.347, 4.3, -9.933], [1.559, 4.422, -9.875], [6.515, 1.561, -9.694], [-3.451, 7.32, -9.669], [3.202, 7.386, -9.612], [-0.176, 1.51, -9.61], [1.541, 4.435, -7.946], [4.623, 4.444, -7.912], [3.075, 1.762, -7.908], [6.182, 1.757, -7.862], [-3.118, 7.124, -7.844], [-0.005, 7.102, -7.836], [-1.54, 4.441, -7.831], [3.072, 7.109, -7.788], [-0.01, 1.773, -7.787], [4.594, 2.673, -7.335], [6.144, 5.299, -7.28], [3.094, 0.018, -7.28], [3.108, 5.294, -7.274], [-0.021, 5.339, -7.27], [1.581, 2.65, -7.272], [1.495, 7.976, -7.203], [-1.548, 2.706, -7.201], [9.223, 0.0, -7.13], [-0.005, 0.001, -5.287], [7.688, 2.663, -5.321], [6.15, 5.335, -5.356], [-1.547, 7.99, -5.356], [1.539, 2.669, -5.361], [0.01, 5.322, -5.351], [1.536, 7.994, -5.322], [4.619, 2.66, -5.385], [3.073, 5.323, -5.362], [3.065, 7.095, -4.71], [6.144, 1.78, -4.72], [4.618, 4.433, -4.74], [-3.067, 7.098, -4.715], [0.002, 1.789, -4.71], [-1.539, 4.448, -4.727], [-0.008, 7.1, -4.727], [3.083, 1.775, -4.74], [1.538, 4.44, -4.727], [3.077, 7.105, -2.831], [6.153, 1.776, -2.831], [4.615, 4.441, -2.831], [-3.077, 7.105, -2.831], [0.0, 1.776, -2.831], [-1.538, 4.441, -2.831], [0.0, 7.105, -2.831], [3.077, 1.776, -2.831], [1.538, 4.441, -2.831], [1.538, 6.217, -2.204], [4.615, 0.888, -2.204], [3.077, 3.553, -2.204], [4.615, 6.217, -2.204], [7.692, 0.888, -2.204], [6.153, 3.553, -2.204], [-1.538, 6.217, -2.204], [1.538, 0.888, -2.204], [0.0, 3.553, -2.204], [1.538, 6.217, -0.317], [4.615, 0.888, -0.317], [3.077, 3.553, -0.317], [4.615, 6.217, -0.317], [7.692, 0.888, -0.317], [6.153, 3.553, -0.317], [-1.538, 6.217, -0.317], [1.538, 0.888, -0.317], [0.0, 3.553, -0.317], [0.0, 0.0, 0.314], [7.692, 2.664, 0.314], [6.153, 5.329, 0.314], [-1.538, 7.993, 0.314], [1.538, 2.664, 0.314], [0.0, 5.329, 0.314], [1.538, 7.993, 0.314], [4.615, 2.664, 0.314], [3.077, 5.329, 0.314], [0.0, 0.0, 2.206], [7.692, 2.664, 2.206], [6.153, 5.329, 2.206], [-1.538, 7.993, 2.206], [1.538, 2.664, 2.206], [0.0, 5.329, 2.206], [1.538, 7.993, 2.206], [4.615, 2.664, 2.206], [3.077, 5.329, 2.206], [1.538, 6.217, 2.831], [4.615, 0.888, 2.831], [3.077, 3.553, 2.831], [4.615, 6.217, 2.831], [7.692, 0.888, 2.831], [6.153, 3.553, 2.831], [-1.538, 6.217, 2.831], [1.538, 0.888, 2.831], [0.0, 3.553, 2.831], [1.537, 6.215, 4.724], [4.615, 0.887, 4.731], [3.075, 3.554, 4.732], [4.615, 6.214, 4.724], [7.691, 0.89, 4.725], [6.154, 3.555, 4.732], [-1.536, 6.216, 4.722], [1.541, 0.891, 4.724], [0.001, 3.556, 4.726], [3.075, 7.103, 5.339], [6.152, 1.779, 5.351], [4.614, 4.44, 5.356], [-3.074, 7.104, 5.335], [0.001, 1.781, 5.341], [-1.534, 4.444, 5.352], [0.0, 7.1, 5.349], [3.078, 1.779, 5.355], [1.535, 4.443, 5.357], [-3.073, 7.104, 7.218], [3.074, 7.104, 7.227], [6.151, 1.78, 7.251], [0.002, 1.783, 7.231], [-1.534, 4.445, 7.256], [0.001, 7.099, 7.251], [3.079, 1.781, 7.259], [4.613, 4.44, 7.26], [1.535, 4.443, 7.268], [4.618, 7.994, 7.827], [-3.078, 5.337, 7.865], [1.542, 7.994, 7.861], [-1.536, 2.663, 7.867], [-1.543, 7.991, 7.856], [4.619, 2.665, 7.902], [3.076, 5.338, 7.88], [1.534, 2.661, 7.884], [-0.001, 5.331, 7.903], [4.617, 7.995, 9.692], [-3.081, 5.339, 9.767], [-1.544, 7.991, 9.747], [-1.538, 2.662, 9.77], [1.543, 7.995, 9.762], [4.627, 2.662, 9.841], [3.076, 5.345, 9.792], [1.531, 2.657, 9.8], [-0.004, 5.331, 9.873], [-0.023, 1.742, 10.412], [3.096, 7.146, 10.406], [-3.093, 7.125, 10.39], [-1.594, 4.413, 10.425], [-0.005, 7.17, 10.408], [6.177, 1.76, 10.465], [3.087, 1.762, 10.444], [4.618, 4.444, 10.445], [1.583, 4.417, 10.454], [-0.07, 5.384, 12.47], [7.774, 0.845, 12.554], [1.664, 0.935, 12.585], [4.641, 6.115, 12.591], [4.659, 0.127, 12.844], [6.848, 3.944, 12.89], [2.241, 4.061, 12.962], [4.523, 2.723, 13.856], [2.157, 6.719, 14.17], [-0.1, 2.75, 14.151], [-2.172, 6.614, 14.284], [6.748, 1.418, 15.099], [2.366, 1.373, 15.163], [4.606, 5.27, 15.152], [0.008, 5.313, 15.332], [4.59, 0.003, 16.1], [2.295, 4.005, 15.928], [9.179, 0.026, 15.71], [6.895, 4.004, 15.975], [2.307, 6.646, 17.013], [4.59, 2.712, 16.908], [-2.386, 6.65, 17.068], [-0.036, 2.675, 16.987], [2.31, 1.329, 17.936], [-0.036, 5.374, 18.082], [6.832, 1.316, 17.969], [4.563, 5.324, 18.039], [4.527, 0.032, 19.076], [2.26, 3.975, 18.731], [9.187, 0.031, 18.566], [6.895, 3.97, 18.786], [-0.072, 2.648, 19.814], [-2.444, 6.607, 19.907], [4.586, 2.753, 19.881], [2.301, 6.657, 19.839]]}}], "notes_on_the_results": {"notes": ["the search could add or remove atoms at the chemical potentials given, as if from a reservoir, and the interface energy includes what that gained; had the two crystals been their only source, with pure elements left over, the same cells would give 2.15 J/m², or less if those elements reacted in turn"]}, "run_times": ["structure search with the learned potential PET-MAD, 2 runs (166 to 200 atoms): 844 to 1,333 s each on 16 vCPUs (AMD EPYC).", "r²SCAN relaxation in our DFT code, 2 runs (166 to 200 atoms): 132 to 236 s each on 16 vCPUs (Intel Xeon).", "r²SCAN single point in our DFT code (166 atoms): 456 s on 16 vCPUs (Intel Xeon).", "r²SCAN single point in our DFT code (200 atoms): 441 s on 16 vCPUs (Intel Xeon)."]}